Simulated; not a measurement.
{"formula": "KTaS5", "space_group": "P2_1/c", "property": "point defect", "of": {"defect": "P on S's site", "site": ["S", "4e", 0.4453, 0.083, 0.0538]}, "method": {"name": "HSE06 supercell at one k-point, with the atoms held where r²SCAN left them after a search in PBEsol, and corrected for its size", "program": "VASP 6.6.1, with our DFT code for the band gap and the permittivities, and pydefect 0.10.1 for the correction"}, "notes": ["VASP then ran HSE06 on four of the defect's structures and on the perfect cell, with the atoms held. Those are the states that were stable in r²SCAN or might become so, and the hybrid hasn't tested any other charge. The valence-band top is the perfect cell's highest level, moved by r²SCAN's step from its k-point to the true top, and the gap of 2.4 eV is HSE06's by our DFT code. These values leave out spin–orbit coupling, which hardly changes the ground state's gap.", "Only the nearest neighbours are listed, so longer bonds may be left out.", "The remaining notes are on the crystal's structure and ground state.", "The gap in r²SCAN is typically 20 to 30% too narrow, by our tests."], "caution": "Some of these results are doubtful; see the notes after them.", "values": {"host_band_gap_eV": 2.42, "stable_charges": [1, 0, -1], "transition_levels": [{"charges": "+1/0", "above_valence_band_eV": 0.69, "below_conduction_band_eV": 1.74}, {"charges": "0/-1", "above_valence_band_eV": 1.03, "below_conduction_band_eV": 1.39}]}, "structure": {"cell": {"a": 15.388, "b": 6.466, "c": 15.615, "beta": 120.47}, "sites": [["K", "4e", 0.1493, 0.1392, 0.0852], ["K", "4e", 0.3496, 0.6371, 0.9323], ["Ta", "4e", 0.0362, 0.0659, 0.7444], ["Ta", "4e", 0.4649, 0.5815, 0.7084], ["S", "4e", 0.0402, 0.6508, 0.3775], ["S", "4e", 0.0572, 0.5966, 0.1094], ["S", "4e", 0.1112, 0.7308, 0.7378], ["S", "4e", 0.1237, 0.1622, 0.3751], ["S", "4e", 0.2046, 0.2167, 0.8128], ["S", "4e", 0.297, 0.7385, 0.6056], ["S", "4e", 0.3754, 0.6464, 0.2496], ["S", "4e", 0.3885, 0.2471, 0.6263], ["S", "4e", 0.4453, 0.083, 0.0538], ["S", "4e", 0.4594, 0.1342, 0.3372]], "relaxed_in": "r²SCAN", "starting_structure": "a measured one from the Crystallography Open Database"}, "ground_state": {"method": "r²SCAN", "program": "our DFT code", "energy_above_hull_meV_per_atom": 0, "magnetic_order": "none"}, "notes_on_the_results": {"notes": ["Charges from +1 to −1 were calculated, in a supercell of 112 atoms whose images lie 12.9 Å apart. There, at one mean-value k-point, away from Γ, VASP relaxed eleven defect structures with PBEsol, and then, with r²SCAN, the best at each charge that the defect held. A relaxation stops, often at its first step in the second functional, once it is predicted to gain under 4 meV more in the first or 8 meV in the second, and that gain is counted. One that runs out of steps may have up to 50 meV left. The size correction (after Kumagai and Oba) uses a static permittivity taken as 6.7 to 13.0 by axis. In our DFT code's perturbation theory with r²SCAN a polar vibration is too near zero in frequency to fix the permittivity, and that vibration is taken as real and very soft. Of three sites it is on the one that is lowest at a charge of −1, by 0.02 and 0.54 eV in PBEsol. Its other charges were started only there, and on another site its levels may differ. Of the ten sites that S has, only three were calculated.", "As the Fermi level rises through the gap, the defect's charge goes from +1 to 0, then −1. (+1/0) lies 0.69 eV above the valence-band top and 1.74 eV below the conduction-band bottom. (0/−1) lies 1.03 eV above the valence-band top and 1.39 eV below the conduction-band bottom.", "Counting from the valence-band top, the study from r²SCAN's energies, in the same gap, has (+1/0) at 0.60 eV; (0/−1) at 1.00 eV.", "At a charge of −1, it has 2 S at 2.10 to 2.18 Å and 1 Ta at 2.50 Å, where S had 1 S at 2.06 Å and 1 Ta at 2.51 Å. At a charge of 0, with one unpaired electron and 58% of the atoms' spin on one P, it has 1 S at 2.08 Å and 1 Ta at 2.54 Å, where S had 1 S at 2.06 Å and 1 Ta at 2.51 Å. At a charge of +1, it has 2 S at 2.10 to 2.26 Å and 1 Ta at 2.61 Å, where S had 1 S at 2.06 Å and 1 Ta at 2.51 Å, and lies 0.7 Å off the site.", "HSE06 often makes so wide a gap too narrow, by a few tenths of an eV or, in the widest, by over 2 eV, so levels may lie further from one edge or both than is given, and one just inside the true gap may be missed."], "on_the_method": {"known_error": "Only two deep acceptors' levels were checked, which were 0.06 and 0.13 eV deeper than measured."}}, "run_times": {"this_property": ["Our DFT code, r²SCAN single point (56 atoms, 12 k-points): 2.0 min on 16 vCPUs (Intel Xeon).", "Our DFT code, HSE06 single point with band energies (56 atoms, 9 k-points, bands at 3 k-points): 20 min on 32 vCPUs (Intel Xeon).", "Our DFT code, r²SCAN single point with band energies (56 atoms, 20 k-points, bands at 4 k-points): 38 s on 16 vCPUs (Intel Xeon).", "Our DFT code, r²SCAN DFPT Γ-point phonons, permittivity and Born charges with their ground state (56 atoms, 15 k-points, further k-points of its own for the field's response): 9.4 min on 16 vCPUs (Intel Xeon).", "pydefect, finite-size charge corrections, 29 runs: 2 to 5 s each on 4 vCPUs, summing to 83 s.", "Its runs, timed or not, include those on the perfect crystal, and the semilocal search for the defect's structures."]}}